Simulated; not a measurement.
{"formula": "C12H14O6", "space_group": "P2_1/c", "property": "relaxed structure and formation energy", "method": {"name": "r²SCAN+rVV10", "program": "dft", "known_error": "On molecular and organic crystals with hydrogen in our tests, none with a Hubbard U, it put 14 formation energies 0.1 eV per atom below their measured enthalpies, and made volumes 5% too small, on average. Its competing phases and elements may have used any of our builds. Put on one zero, their energies agreed within 0.13 meV per atom in nine of ten, but about one magnetic run in fifty ended in another state."}, "notes": ["The hull is built from a list of measured and predicted phases of these elements, in the same method. Most of those were relaxed by a learned potential and then loosely by DFT, which in a few left the potential's cell as it was.", "The formation energy leaves out zero-point energy, which matters with so much hydrogen.", "The cohesive energy is relative to free atoms, and not to free molecules.", "An organic compound can lie far above the hull and still keep, since its bonds change only over high barriers.", "The groups are judged by their atoms' distances, and leave out bonds to metals.", "A label such as C1 counts that element's sites, in the structure's order.", "The formation energy is relative to graphite, H₂ molecules and O₂ molecules.", "Our list of phases has no other structure of this formula, so none was compared.", "In a crystal of molecules, the gap in r²SCAN+rVV10 was typically 35 to 45% narrower than by G₀W₀ in our tests."], "values": {"formation_energy_eV_per_atom": -0.431, "energy_above_hull_meV_per_atom": 189, "cohesive_energy_eV_per_atom": 4.88, "band_gap_eV": 2.39, "gap_is_direct": false, "least_direct_gap_eV": 2.44, "density_g_per_cm3": 1.54, "volume_Å3_per_atom": 8.57, "magnetic_order": "none", "covalent_groups_of_non_metals_per_formula_unit": {"C12H14O6": 1}, "dimensions_of_bonding": 0, "is_polar": false, "nearest_neighbours_Å": {"H–O": 1.01, "C–H": 1.08, "C–O": 1.24, "C–C": 1.39}, "neighbours": {"C1": "2 O at 1.24 and 1.31 Å (123° apart) and 1 C at 1.48 Å", "C2": "3 C (1 at 1.39, 1 at 1.41 and 1 at 1.48 Å)", "C3": "1 H at 1.08 Å and 2 C at 1.39 Å (C–C–C 123°)", "C4": "1 O at 1.35 Å and 2 C at 1.39 and 1.41 Å", "C5": "3 H at 1.09 Å and 1 C at 1.50 Å", "C6": "2 H at 1.09 and 1.10 Å (108° apart), 1 O at 1.43 Å and 1 C at 1.50 Å (O–C–C 107°)", "H1, H3, H4, H5, H6 and H7": "1 C at 1.08 to 1.10 Å", "H2": "1 O at 1.01 Å, facing 1 O at 1.58 Å (O–H···O 176°)", "O1": "1 C at 1.24 Å", "O2": "1 H at 1.01 Å and 1 C at 1.31 Å", "O3": "2 C at 1.35 and 1.43 Å (118° apart)"}, "lowest_mixture_of_other_formulas": [{"formula": "H2O", "space_group": "R-3", "share_of_atoms": 0.562, "formation_energy_eV_per_atom": -1.067, "structure_is_from": "the Materials Project"}, {"formula": "C", "share_of_atoms": 0.359}, {"formula": "CH4", "space_group": "I-43m", "share_of_atoms": 0.078, "formation_energy_eV_per_atom": -0.258, "structure_is_from": "the Materials Project"}], "energy_above_that_mixture_meV_per_atom": 189}, "structure": {"cell": {"a": 3.815, "b": 15.617, "c": 9.551, "beta": 105.51}, "sites": [["C", "4e", 0.0279, 0.0046, 0.3048], ["C", "4e", 0.0309, 0.0052, 0.1498], ["C", "4e", 0.1425, 0.0638, 0.933], ["C", "4e", 0.1802, 0.0705, 0.0815], ["C", "4e", 0.3113, 0.7347, 0.7939], ["C", "4e", 0.4815, 0.2053, 0.0902], ["H", "4e", 0.0868, 0.731, 0.2206], ["H", "4e", 0.1707, 0.0585, 0.4887], ["H", "4e", 0.202, 0.6816, 0.8434], ["H", "4e", 0.256, 0.1118, 0.8765], ["H", "4e", 0.2469, 0.2367, 0.0161], ["H", "4e", 0.3432, 0.6803, 0.4742], ["H", "4e", 0.4886, 0.7083, 0.7323], ["O", "4e", 0.1374, 0.0525, 0.6493], ["O", "4e", 0.2024, 0.0662, 0.3875], ["O", "4e", 0.3565, 0.1359, 0.1627]], "relaxed_in": "r²SCAN+rVV10", "before_relaxation": {"source": "a measured one from the Crystallography Open Database", "space_group": "P2_1/c", "cell": {"a": 3.98, "b": 15.75, "c": 9.614, "beta": 105.32}, "sites": [["C", "4e", 0.0241, 0.0048, 0.3037], ["C", "4e", 0.0267, 0.0057, 0.1481], ["C", "4e", 0.1452, 0.0621, 0.9339], ["C", "4e", 0.1773, 0.0692, 0.0813], ["C", "4e", 0.3344, 0.7373, 0.7926], ["C", "4e", 0.4759, 0.2024, 0.0916], ["H", "4e", 0.1431, 0.7327, 0.2255], ["H", "4e", 0.1635, 0.0617, 0.468], ["H", "4e", 0.2402, 0.69, 0.8368], ["H", "4e", 0.2439, 0.1051, 0.8875], ["H", "4e", 0.2788, 0.2316, 0.0239], ["H", "4e", 0.3646, 0.6805, 0.4636], ["H", "4e", 0.4963, 0.7154, 0.7402], ["O", "4e", 0.1292, 0.0516, 0.6502], ["O", "4e", 0.1896, 0.0664, 0.3844], ["O", "4e", 0.3508, 0.134, 0.1631]]}}, "measured": ["Measured at 153 K: a = 3.980 Å, b = 15.750 Å, c = 9.614 Å and β = 105.32° (Acta Crystallographica C, 2011; COD 2018216). The relaxed volume is 5.7% smaller. In the measured cell, the relaxed fractional coordinates put every atom but H within 0.11 Å of its measured place, and every H within 0.23 Å. A measured place of H is often rough, above all where it was found with X-rays, which hardly see H and put it too near the atom that it is bonded to."], "notes_on_the_results": {"notes": ["DFT reaches this structure both by itself and after a learned potential has taken the relaxation's first steps. No distortion of lower symmetry was looked for, except any that an order of spins or orbitals brings, so the crystal may be unstable against one.", "Its volume ends 6% smaller than in the measured structure from which it began. The calculation leaves out thermal and zero-point expansion.", "The strongest bonds, judged by their lengths, form separate C₁₂H₁₄O₆ groups, and the shortest contact between those is H–O at 1.58 Å. Between atoms other than H it is O–O at 2.59 Å.", "No moments survive from a start with parallel spins.", "The band gap is indirect, from Γ to the zone-boundary point k = (0.5, 0, 0). The least direct gap lies at a point near k = (0.23, 0, 0.05). Here k is in the reciprocal axes of the conventional cell."]}, "run_times": {"relaxation_and_ground_state": ["The learned potential PET-MAD, first guess at the structure, which DFT may not use (64 atoms): 48 s on 4 vCPUs (AMD EPYC).", "r²SCAN+rVV10 single point, 2 runs (64 atoms, 16 k-points, spin-polarised): 9 to 12 s each on 16 vCPUs (AMD EPYC).", "r²SCAN+rVV10 relaxation, 4 runs (64 atoms): from 13 s (20 k-points, 2 steps) to 24 s (16 k-points, 14 steps) on 16 vCPUs (AMD EPYC), summing to 70 s.", "r²SCAN+rVV10 single point with band energies, 2 runs (64 atoms, 20 k-points): 9 s (bands at 20 k-points) and 20 s (bands at 56 k-points) on 16 vCPUs (AMD EPYC).", "Together these used 35 vCPU-minutes."]}}